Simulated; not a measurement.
{"formula": "Sr3SiO5", "space_group": "I4/mcm", "property": "electric field gradients and quadrupole couplings", "method": {"name": "r²SCAN", "program": "dft", "known_error": "In our tests on 74 crystals, 83 quadrupole couplings of various elements lay typically 10% from the measured ones, and within 25% four times in five, though small ones can be far off."}, "notes": ["The gradients are for atoms at rest. Vzz is the tensor's principal value of largest size. A coupling is the size of eQVzz/h, for the isotope's tabulated quadrupole moment Q (Stone, IAEA, INDC(NDS)-0833, 2021). A site's number counts its element's sites in the structure's order.", "The remaining notes are on the crystal's structure and ground state.", "The gap in r²SCAN is typically 20 to 30% too narrow, by our tests."], "values": {"sites": {"Sr1": {"Vzz_1e21_V_per_m2": -5.82, "asymmetry": 0.0, "isotope": "87Sr", "quadrupole_coupling_size_MHz": 42.9, "highest_NQR_line_MHz": 7.15}, "Sr2": {"Vzz_1e21_V_per_m2": -8.56, "asymmetry": 0.31, "isotope": "87Sr", "quadrupole_coupling_size_MHz": 63.2, "highest_NQR_line_MHz": 10.4}, "Si": {"Vzz_1e21_V_per_m2": -1.12, "asymmetry": 0.0}, "O1": {"Vzz_1e21_V_per_m2": 1.93, "asymmetry": 0.0, "Vzz_axis": "along c (towards a neighbouring Sr)", "isotope": "17O", "quadrupole_coupling_size_MHz": 1.19, "highest_NQR_line_MHz": 0.358}, "O2": {"Vzz_1e21_V_per_m2": 3.15, "asymmetry": 0.61, "Vzz_axis": "towards a neighbouring Si", "isotope": "17O", "quadrupole_coupling_size_MHz": 1.95, "highest_NQR_line_MHz": 0.549}}}, "structure": {"cell": {"a": 6.868, "c": 10.813}, "sites": [["Sr", "4a", 0, 0, 0.25], ["Sr", "8h", 0.1817, 0.6817, 0], ["Si", "4b", 0, 0.5, 0.25], ["O", "4c", 0, 0, 0], ["O", "16l", 0.1331, 0.6331, 0.342]], "relaxed_in": "r²SCAN", "starting_structure": "a calculated one from the Materials Project"}, "ground_state": {"method": "r²SCAN", "program": "dft", "energy_above_hull_meV_per_atom": 11, "magnetic_order": "none"}, "notes_on_the_results": {"notes": ["By Löwdin's projections, O1's p orbital along the axis of Vzz holds 1.66 electrons, and the two across it 1.69 each on average; O2's p orbital along the axis of Vzz holds 1.63 electrons, and the two across it 1.73 each on average. These counts move charge from anions to cations, so they compare only between sites with like neighbours, and to about 0.03 electron. In our tests an imbalance of under 0.2 electron followed the gradient poorly.", "The remaining notes are on the crystal's structure and ground state.", "Another structure of this formula, a measured one (COD 4001112) in space group P4/ncc, lies 5 meV per atom below the crystal."]}, "run_times": {"this_property": ["r²SCAN single point with electric field gradients (18 atoms, 144 k-points): 7 s on 4 vCPUs (AMD EPYC).", "r²SCAN single point (18 atoms, 144 k-points): 8 s on 4 vCPUs (AMD EPYC).", "Together these used 60 vCPU-seconds."]}}